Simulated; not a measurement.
{"formula": "BaMn(CO3)2", "space_group": "R-3", "property": "lattice thermal conductivity", "of": {"temperature_K": 300}, "method": {"name": "harmonic phonons by finite displacements in r²SCAN+U", "program": "Our DFT code for the forces and phonopy 4.13 for the interpolation, with our own scripts for the force constants and sums", "known_error": "In our tests of r²SCAN, 11 of 136 crystals with a measured structure had an imaginary mode, and in 7 crystals whose lowest mode was at 20i to 73i cm⁻¹, VASP's lay within 9 cm⁻¹ of it."}, "notes": ["Its magnetic state has less symmetry than its space group, as has any distortion that comes with it, which can split modes, and where it makes two kinds of one named point, the softer is listed.", "The remaining notes are on the crystal's structure and ground state.", "In our tests on oxides of divalent Mn or Ni, the gap in r²SCAN with a U was mostly too narrow, by up to 1.8 eV.", "r²SCAN+U can choose the wrong magnetic order, or give one to a crystal that really has none."], "caution": "Some of these results are doubtful; see the notes after them.", "values": {"conductivity_W_per_m_K": null}, "structure": {"cell": {"a": 5.103, "c": 17.265}, "sites": [["Ba", "3a", 0, 0, 0], ["Mn", "3b", 0, 0, 0.5], ["C", "6c", 0, 0, 0.2417], ["O", "18f", 0.0484, 0.4738, 0.9103]], "relaxed_in": "r²SCAN+U (U = 1.7 eV on Mn)", "starting_structure": "a calculated one from the Open Quantum Materials Database"}, "ground_state": {"method": "r²SCAN+U", "program": "our DFT code", "energy_above_hull_meV_per_atom": 15, "magnetic_order": "antiferromagnetic"}, "notes_on_the_results": {"notes": ["No conductivity was calculated, since the Boltzmann equation needs every phonon to be real.", "There are imaginary modes at 8 of the 8 wavevectors that were calculated. The lowest calculated mode is 52i cm⁻¹ at Γ. It has 72% of its kinetic energy on O and 23% on Ba. O moves furthest. So the crystal would distort at 0 K, unless zero-point motion prevents it. Heat can make such a structure stable, which harmonic phonons can't show."]}, "run_times": {"this_property": ["Our DFT code, r²SCAN+U single point, 151 runs (spin-polarised): from 9 s (20 atoms, 48 k-points) to 39 s (40 atoms, 24 k-points) on 16 vCPUs, summing to 63 min.", "Our DFT code, PBEsol+U single point (20 atoms, 48 k-points, spin-polarised): 13 s on 4 vCPUs (AMD EPYC).", "Our DFT code, PBEsol+U single point (20 atoms, 162 k-points, spin-polarised): 19 s on 16 vCPUs (AMD EPYC).", "Our DFT code, PBEsol+U relaxation (20 atoms, 48 k-points, spin-polarised, 7 steps): 16 s on 16 vCPUs (AMD EPYC).", "Our DFT code, PBEsol+U single point with band energies, 2 runs (20 atoms, 162 k-points, spin-polarised): 19 s (bands at 15 k-points) and 35 s (bands at 139 k-points) on 16 vCPUs.", "Our DFT code, PBEsol+U DFPT permittivity and Born charges with their ground state (20 atoms, 48 k-points, further k-points of its own for the field's response, spin-polarised): 52 s on 16 vCPUs (AMD EPYC).", "phonopy, phonon spectrum and thermal properties from given force constants (10 atoms): 4 s on 4 vCPUs (AMD EPYC).", "phonopy, phonon density of states from given force constants (10 atoms): 3 s on 4 vCPUs (AMD EPYC).", "Together these used 18 vCPU-hours."]}}